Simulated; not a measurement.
{"formula": "LiGdNiSn", "space_group": "F-43m", "property": "magnetic ground state among collinear orders", "method": {"name": "r²SCAN", "program": "dft", "known_error": "On compounds whose moments are Gd's in our tests, it told rightly whether a magnet has a net moment or is an antiferromagnet in 74 of 88, and gave a net moment to 14 of the 68 antiferromagnets. Its competing phases and elements may have used any of our builds. Put on one zero, their energies agreed within 0.13 meV per atom in nine of ten, but about one magnetic run in fifty ended in another state."}, "notes": ["The moments are spins alone, and a site's is that within a sphere whose radius is about 0.4 of its atom's shortest bond.", "The values with spin–orbit coupling rest on a further run, with no atom moved and the spins started along c. All the others leave it out.", "In an intermetallic compound, boride, carbide or silicide of a transition metal, the gap in r²SCAN can be too wide as well as too narrow."], "caution": "Some of these results are doubtful; see the notes after them.", "structure": {"cell": {"a": 6.564}, "sites": [["Li", "4a", 0, 0, 0], ["Gd", "4c", 0.25, 0.25, 0.25], ["Ni", "4b", 0.5, 0.5, 0.5], ["Sn", "4d", 0.75, 0.75, 0.75]], "relaxed_in": "r²SCAN", "starting_structure": "a calculated one from the Open Quantum Materials Database"}, "values": {"magnetic_order": "antiferromagnetic", "kind_of_order_is_decided_in_this_method": true, "net_moment_μB_per_formula_unit": 0.0, "site_moments_μB": {"Gd": [7.09, -7.09], "Ni": [0.06, -0.06]}, "with_spin_orbit": {"sizes_of_spin_moments_μB": {"Gd": 7.06}}, "without_it_on_the_same_k_points": {"sizes_of_spin_moments_μB": {"Gd": 7.09}}, "list_of_orders": [{"order": "the ground state's order (spins opposed in half of the Gd–Gd pairs at 4.64 Å and all at 6.56 Å)", "energy_meV_per_magnetic_atom": -12.4}, {"order": "spins opposed in 2/3 of the Gd–Gd pairs at 4.64 Å and 1/3 at 6.56 Å", "energy_meV_per_magnetic_atom": -9.4}, {"order": "spins opposed in 2/3 of the Gd–Gd pairs at 4.64 Å and none at 6.56 Å", "energy_meV_per_magnetic_atom": -6.3}, {"order": "parallel spins", "energy_meV_per_magnetic_atom": 0}]}, "ground_state": {"method": "r²SCAN", "program": "dft", "energy_above_hull_meV_per_atom": 0}, "notes_on_the_results": {"notes": ["By their coarse meshes of k-points, the list's energies can be several meV off.", "Spins are opposed in half of the Gd–Gd pairs at 4.64 Å and in all at 6.56 Å. The spins form alternating (111) layers, 3.8 Å apart.", "This is the lowest state found from four collinear starts. The list's distances and energies, per Gd, are from rougher runs with fewer k-points, on the structure relaxed from parallel spins. With the full k-points, and relaxed only where that promised a gain, this state lies 12.3 meV per Gd below parallel spins. Relaxing this order promised next to no gain, so its structure is the one to which the parallel start relaxed."]}}